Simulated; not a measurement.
{"material": "amorphous Ba₀.₈Ge₀.₂O₁.₂ on GaSb", "family": "amorphous insulators on silicon, germanium and other cubic channels", "design": {"channel": "GaSb", "host": "Ba", "guest": "Ge", "share": 0.2, "nitrogen": 0}, "what": "one cell of amorphous Ba₀.₈Ge₀.₂O₁.₂", "formula": "Ba36Ge9O54", "method": "Quenched from the melt with the learned potential PET-MAD, which also gave the vibrations, and relaxed with its cell in r²SCAN (our DFT code). The gap with vibrations is from one snapshot, so its difference from the gap at rest is noisy. A gap is at Γ. It passes over one filled level for every 20 anions, and up to as many empty ones that are spread over fewer than ten atoms. Our DFT code is version 0.2.0, and VASP is version 6.6.1, in our patched build r10. PET-MAD gives forces in two ways, as the gradient of its energy and by a quicker direct prediction, which needn't agree with it. This cell was quenched with the gradient, and the glasses in the method's own check against measurements with the direct forces. The optical permittivity is from r²SCAN in VASP.", "check_against_measurements": {"summary": "This method failed its check, against internal photoemission from one group on 12 channels and photoemission from seven groups on silicon. Between channels, a change in the insulator's conduction edge over the channel's valence edge was 0.68 eV off (root mean square), where 0.5 was allowed and predicting no change gives 0.70. A change of insulator was 0.69 eV off for electrons, against 0.64, and 0.87 for holes, against 0.92. Without silica, both were about twice as far off as predicting no change. Against internal photoemission, the conduction edges of insulators other than silica lay 0.5 eV too low on silicon, on average, and 0.5 eV too high on germanium. Barriers for holes were 0.7 eV too high on average, and Al₂O₃'s and HfO₂'s on silicon 0.9 to 2.3 eV too high. Nine of the alloy channels weren't compared, SiGe among them. The channel's gap, which the barrier for electrons subtracts, is unchecked, as are the density, the permittivity and the bonds.", "properties": {}}, "caveats": ["By our own rule, a cell is partly crystallised if its cations' strongest Bragg peak is over half a perfect crystal's. Glassy ones have 0.15 to 0.4 of it, and some lie between.", "The hybrid's gaps of these glasses can miss those of real films by about 2 eV either way. Silica's is 9.9 eV against a measured 8.9 (Afanas'ev and Stesmans, 2000)."], "quench_ps": 14.1, "partly_crystallised": false, "density_g_cm3": 5.017, "optical_permittivity_zz": 3.271, "gap_ev": {"r2scan": 2.863, "hse06": 3.775, "dielectric_dependent_pbe0": 4.962, "dielectric_dependent_pbe0_with_vibrations": 4.778}, "cations": {"Ba": {"anions_around": 5.306, "median_bond_angstrom": 2.682}, "Ge": {"anions_around": 4.0, "median_bond_angstrom": 1.771}}, "largest_force_left_ev_angstrom": 0.041, "structure_from_learned_potential": {"lattice_angstrom": [[12.986, 0.0, 0.0], [0.0, 12.986, 0.0], [0.0, 0.0, 12.986]], "sites_fractional": [["Ba", 0.3741, 0.699, 0.4973], ["Ba", 0.5633, 0.7416, 0.159], ["Ba", 0.9909, 0.4069, 0.8028], ["Ba", 0.4464, 0.0793, 0.7299], ["Ba", 0.0962, 0.0281, 0.2604], ["O", 0.343, 0.0869, 0.2572], ["O", 0.5711, 0.2165, 0.339], ["Ba", 0.7033, 0.278, 0.825], ["O", 0.8119, 0.6809, 0.778], ["O", 0.9757, 0.792, 0.6772], ["O", 0.4407, 0.9334, 0.1214], ["O", 0.487, 0.727, 0.6731], ["O", 0.4132, 0.6287, 0.0896], ["Ba", 0.6801, 0.142, 0.5239], ["O", 0.7651, 0.9769, 0.6182], ["O", 0.3902, 0.4072, 0.078], ["O", 0.9715, 0.5672, 0.6701], ["O", 0.7153, 0.7337, 0.5032], ["Ba", 0.2543, 0.2789, 0.1629], ["O", 0.3962, 0.7843, 0.8645], ["Ba", 0.1251, 0.1838, 0.6476], ["O", 0.635, 0.35, 0.9916], ["Ba", 0.8962, 0.4121, 0.5365], ["O", 0.9711, 0.081, 0.1168], ["Ba", 0.7994, 0.6844, 0.9874], ["O", 0.6889, 0.5407, 0.0613], ["Ba", 0.2609, 0.4101, 0.576], ["Ba", 0.8261, 0.9569, 0.1565], ["O", 0.0681, 0.3327, 0.4851], ["O", 0.3835, 0.1424, 0.0516], ["Ge", 0.7425, 0.4172, 0.0432], ["O", 0.6584, 0.0917, 0.1491], ["O", 0.8466, 0.4026, 0.9557], ["Ge", 0.4865, 0.3625, 0.6947], ["O", 0.0687, 0.2572, 0.2702], ["Ba", 0.8471, 0.8849, 0.461], ["Ba", 0.6, 0.001, 0.986], ["Ge", 0.3495, 0.036, 0.1307], ["O", 0.9843, 0.5884, 0.3751], ["O", 0.2336, 0.5688, 0.472], ["Ba", 0.5732, 0.3896, 0.4404], ["O", 0.9632, 0.89, 0.2953], ["O", 0.5949, 0.6792, 0.853], ["Ge", 0.1249, 0.2496, 0.3941], ["Ba", 0.5905, 0.8842, 0.5748], ["Ba", 0.0766, 0.0261, 0.9597], ["Ba", 0.8751, 0.1095, 0.7186], ["O", 0.737, 0.0229, 0.3809], ["Ba", 0.36, 0.1426, 0.4579], ["O", 0.6777, 0.6584, 0.2933], ["O", 0.8793, 0.3009, 0.6979], ["Ba", 0.7797, 0.8898, 0.7988], ["O", 0.9454, 0.8524, 0.9565], ["O", 0.233, 0.7495, 0.6202], ["O", 0.1116, 0.726, 0.0465], ["O", 0.5375, 0.7972, 0.3827], ["O", 0.5556, 0.5914, 0.4709], ["Ba", 0.1623, 0.9131, 0.6923], ["Ba", 0.0698, 0.5272, 0.0273], ["Ba", 0.5223, 0.5142, 0.9402], ["O", 0.7793, 0.3591, 0.1601], ["O", 0.9228, 0.6073, 0.1294], ["O", 0.1263, 0.3255, 0.0136], ["O", 0.2507, 0.3042, 0.3802], ["O", 0.4048, 0.4641, 0.7377], ["Ba", 0.1389, 0.482, 0.3333], ["Ba", 0.5382, 0.2506, 0.1383], ["Ba", 0.0737, 0.6763, 0.5303], ["Ge", 0.6236, 0.6931, 0.4109], ["O", 0.0155, 0.6615, 0.8612], ["O", 0.5152, 0.0567, 0.5463], ["O", 0.0471, 0.0634, 0.7752], ["Ge", 0.0536, 0.7754, 0.9351], ["O", 0.4386, 0.3101, 0.5778], ["O", 0.5724, 0.8958, 0.7865], ["O", 0.2752, 0.5379, 0.9491], ["O", 0.6139, 0.4054, 0.6721], ["O", 0.7588, 0.3476, 0.4264], ["Ba", 0.5557, 0.0116, 0.2985], ["Ba", 0.0302, 0.7238, 0.2309], ["Ba", 0.2873, 0.3355, 0.885], ["Ba", 0.9613, 0.2668, 0.095], ["O", 0.7406, 0.0848, 0.8561], ["O", 0.2831, 0.0779, 0.6497], ["O", 0.2212, 0.5243, 0.1636], ["O", 0.6933, 0.8427, 0.0548], ["O", 0.1557, 0.8406, 0.8759], ["O", 0.2266, 0.9856, 0.0984], ["Ba", 0.819, 0.5293, 0.2724], ["Ba", 0.2996, 0.8008, 0.0291], ["O", 0.1348, 0.1238, 0.44], ["Ba", 0.2909, 0.6447, 0.7711], ["Ge", 0.9402, 0.6788, 0.7408], ["Ba", 0.6547, 0.6045, 0.6639], ["Ba", 0.7669, 0.2054, 0.2883], ["Ge", 0.5134, 0.774, 0.8002], ["Ge", 0.3243, 0.5273, 0.077], ["O", 0.4896, 0.2674, 0.7922], ["O", 0.1658, 0.3524, 0.7391]]}, "structure_after_r2scan": {"lattice_angstrom": [[12.729, 0.072, 0.026], [0.072, 12.807, 0.234], [0.026, 0.234, 13.122]], "sites_fractional": [["Ba", 0.3879, 0.6897, 0.494], ["Ba", 0.576, 0.7388, 0.1531], ["Ba", 0.9665, 0.4179, 0.792], ["Ba", 0.4546, 0.0892, 0.7382], ["Ba", 0.1043, 0.0077, 0.2789], ["O", 0.3374, 0.0529, 0.2715], ["O", 0.566, 0.2238, 0.3319], ["Ba", 0.6821, 0.2956, 0.8192], ["O", 0.8272, 0.6721, 0.7629], ["O", 0.9853, 0.7949, 0.6489], ["O", 0.4466, 0.9067, 0.131], ["O", 0.4974, 0.7295, 0.6664], ["O", 0.42, 0.6194, 0.1], ["Ba", 0.7011, 0.1553, 0.5396], ["O", 0.7718, 0.9821, 0.6362], ["O", 0.3664, 0.3979, 0.1243], ["O", 0.9865, 0.5689, 0.6442], ["O", 0.7252, 0.7489, 0.5135], ["Ba", 0.2484, 0.2435, 0.1736], ["O", 0.4073, 0.7333, 0.8722], ["Ba", 0.1325, 0.1913, 0.6634], ["O", 0.623, 0.3722, 0.9877], ["Ba", 0.8975, 0.4213, 0.5217], ["O", 0.9686, 0.0565, 0.1279], ["Ba", 0.8138, 0.6783, 0.9791], ["O", 0.6824, 0.5568, 0.0716], ["Ba", 0.2322, 0.4285, 0.5788], ["Ba", 0.8126, 0.9412, 0.1802], ["O", 0.0646, 0.3212, 0.4942], ["O", 0.3993, 0.1231, 0.0736], ["Ge", 0.7335, 0.4314, 0.0427], ["O", 0.6671, 0.0805, 0.1582], ["O", 0.8389, 0.4277, 0.954], ["Ge", 0.4638, 0.3776, 0.6864], ["O", 0.0425, 0.2359, 0.2852], ["Ba", 0.8665, 0.8931, 0.4833], ["Ba", 0.595, 0.0085, 0.9944], ["Ge", 0.3555, 0.0109, 0.1451], ["O", 0.9817, 0.5583, 0.3693], ["O", 0.2376, 0.5725, 0.4445], ["Ba", 0.5638, 0.391, 0.4365], ["O", 0.0165, 0.8496, 0.3467], ["O", 0.6219, 0.6916, 0.8392], ["Ge", 0.1085, 0.2315, 0.404], ["Ba", 0.5922, 0.8979, 0.578], ["Ba", 0.079, 0.0081, 0.9707], ["Ba", 0.8727, 0.106, 0.75], ["O", 0.7468, 0.0299, 0.3938], ["Ba", 0.3598, 0.1433, 0.4692], ["O", 0.7226, 0.729, 0.2915], ["O", 0.8593, 0.2979, 0.6972], ["Ba", 0.7592, 0.8747, 0.8065], ["O", 0.9454, 0.853, 0.9021], ["O", 0.2399, 0.7515, 0.6039], ["O", 0.0915, 0.7344, 0.0251], ["O", 0.5426, 0.8102, 0.396], ["O", 0.5988, 0.5932, 0.4327], ["Ba", 0.1629, 0.919, 0.6699], ["Ba", 0.0669, 0.5205, 0.0164], ["Ba", 0.5107, 0.5435, 0.9338], ["O", 0.7678, 0.3595, 0.1548], ["O", 0.9239, 0.5931, 0.1261], ["O", 0.1222, 0.3181, 0.0349], ["O", 0.2357, 0.2822, 0.3731], ["O", 0.3851, 0.4851, 0.722], ["Ba", 0.1463, 0.4661, 0.3193], ["Ba", 0.5412, 0.2596, 0.1408], ["Ba", 0.08, 0.693, 0.4904], ["Ge", 0.6493, 0.7193, 0.4055], ["O", 0.0365, 0.657, 0.831], ["O", 0.5276, 0.0801, 0.5592], ["O", 0.0606, 0.0774, 0.7947], ["Ge", 0.0581, 0.7754, 0.901], ["O", 0.409, 0.3248, 0.5755], ["O", 0.5458, 0.9014, 0.7912], ["O", 0.2853, 0.5288, 0.9614], ["O", 0.595, 0.4118, 0.657], ["O", 0.7547, 0.3469, 0.4242], ["Ba", 0.5594, 0.0167, 0.3118], ["Ba", 0.0417, 0.7064, 0.2189], ["Ba", 0.2781, 0.339, 0.894], ["Ba", 0.9528, 0.2512, 0.1001], ["O", 0.7066, 0.1025, 0.8545], ["O", 0.2904, 0.0763, 0.6492], ["O", 0.2066, 0.5682, 0.1576], ["O", 0.7088, 0.8441, 0.0425], ["O", 0.1733, 0.8325, 0.8535], ["O", 0.2311, 0.969, 0.1036], ["Ba", 0.8064, 0.5349, 0.2707], ["Ba", 0.2972, 0.7818, 0.0281], ["O", 0.1195, 0.1058, 0.4598], ["Ba", 0.264, 0.6457, 0.7672], ["Ge", 0.9537, 0.6791, 0.7142], ["Ba", 0.6666, 0.6056, 0.6534], ["Ba", 0.7715, 0.2077, 0.2937], ["Ge", 0.5135, 0.7682, 0.7943], ["Ge", 0.3205, 0.5252, 0.094], ["O", 0.4664, 0.2868, 0.7916], ["O", 0.1529, 0.3676, 0.7544]]}, "run_times": ["r²SCAN and HSE06 on the channel's crystal in our DFT code (8 atoms): 64 s on 16 vCPUs (AMD EPYC).", "melt and quench of the insulator on the channel with PET-MAD, 10 runs (243 atoms): 666 to 3,093 s each on 16 vCPUs (AMD EPYC, Intel Xeon).", "r²SCAN relaxation of the stack in our DFT code, 10 runs (243 atoms): 465 to 885 s each on 16 vCPUs (AMD EPYC, Intel Xeon).", "melt, quench and vibrations of the glass with PET-MAD, on its energy's gradient, 6 runs (99 atoms): 2,033 to 2,617 s each on 4 vCPUs (Intel Xeon).", "r²SCAN relaxation of the glass in our DFT code, 6 runs (99 atoms): 360 to 919 s each on 16 vCPUs (AMD EPYC, Intel Xeon).", "levels of the glass in our DFT code, once with HSE06 and twice with dielectric-dependent PBE0, 6 runs (99 atoms): 356 to 671 s each on 16 vCPUs (AMD EPYC, Intel Xeon)."]}